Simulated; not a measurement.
{"formula": "Ca2Cu5Si3", "space_group": "Ibam", "property": "orbital make-up of the electronic states", "method": {"name": "r²SCAN, with Löwdin's projections of the states", "program": "our DFT code", "known_error": "In our tests on 61 crystals, our DFT code and VASP agreed within 0.05 eV on a centre and 1 point on a share nine times in ten, but another choice of orbitals often changes a share by 10 to 60% of itself, and typically moves a centre by 0.1 eV, or by 0.3 for an early metal's d and 0.7 for a metal's p."}, "notes": ["Our DFT code projects the states on free atoms' orbitals, made orthogonal by Löwdin's method, and our own script averages over energy, so counts and shares are approximate.", "A shell's centre is the mean energy of the middle 80% of its filled states, over all its element's atoms, and its marks are the means around their 10% and 90% points. Its count includes its share of the bonds, so a formally empty shell has one too.", "Energies are from the Fermi level, and states are counted down to −12 eV, or −17 for Si 3p. A shell may have gaps between its marks, so its centre is a mean and needn't be a level. Weight in a distant band can pull a mark far out, and the centre too.", "Densities of states are of both spins, and are converged to about 5%, except beside narrow peaks and in dips. Those at the Fermi level are averaged over about 0.1 eV, so beside a steep edge they take in its tail.", "The rest of the states lies in shells that aren't named, such as most elements' outer s, or in no orbital, as between the atoms. Most metals' empty p shells aren't projected on, so their neighbours' counts and shares take in part of that weight.", "The empty d shell of Ca is projected on for the shares, and not for the counts.", "The d shell of Ca is wide enough to take in part of the neighbours' states, so its weight at the Fermi level can be too high."], "values": {"filled_shells": {"Cu 3d": {"electrons_per_atom": 9.7, "centre_eV": -3.45, "lower_mark_eV": -4.4, "upper_mark_eV": -2.3}, "Si 3p": {"electrons_per_atom": 3.6, "centre_eV": -3.04, "lower_mark_eV": -5.7, "upper_mark_eV": -0.5}}, "states_at_the_fermi_level_per_eV_per_atom": 0.36, "mean_states_per_eV_per_atom_in_ranges_from_the_fermi_level": {"−1.5 to 0 eV": 0.46, "−0.3 to 0 eV": 0.4, "0 to 0.3 eV": 0.37, "0 to 1.5 eV": 0.3}, "shares_at_the_fermi_level_percent": {"Si 3p": 41, "Ca 3d": 20, "Cu 3d": 17, "the rest": 23}, "states_at_the_fermi_level_per_eV_per_atom_of_its_element": {"Ca 3d": 0.35, "Cu 3d": 0.12, "Si 3p": 0.49}}, "structure": {"cell": {"a": 9.879, "b": 11.267, "c": 5.755}, "sites": [["Ca", "8j", 0.2439, 0.1253, 0], ["Cu", "4a", 0, 0, 0.25], ["Cu", "8g", 0, 0.2539, 0.25], ["Cu", "8j", 0.1383, 0.385, 0], ["Si", "4b", 0.5, 0, 0.25], ["Si", "8j", 0.1254, 0.8703, 0]], "relaxed_in": "r²SCAN", "starting_structure": "a calculated one from the Alexandria database"}, "ground_state": {"method": "r²SCAN", "program": "our DFT code", "energy_above_hull_meV_per_atom": 45, "magnetic_order": "none"}, "notes_on_the_results": {"notes": ["Within 1.5 eV of the Fermi level the density of states, per eV and atom and averaged over about 0.1 eV, is highest (0.56) at the lower end of that range. Within 1.5 eV of the Fermi level it is lowest (0.20) at +1.25 eV."]}, "run_times": {"this_property": ["Our DFT code, r²SCAN single point with density of states, 2 runs (20 atoms, 7×7×7 k-mesh, 13×13×13 k-mesh for the density of states): 1.9 to 2.0 min each on 16 vCPUs (AMD EPYC).", "Of these, the runs added for the analysis of the shells (methods run: r²SCAN) used 31 vCPU-minutes.", "Of these, the runs added for the analysis of the Fermi level (methods run: r²SCAN) used 31 vCPU-minutes.", "A calculation may also rest on runs that weren't added for it."]}}